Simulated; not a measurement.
{"formula": "C14H11BrO2S", "space_group": "P2_1", "property": "spin–orbit splittings at the band edges", "method": {"name": "r²SCAN with spin–orbit coupling", "program": "dft", "known_error": "In our tests on 11 semiconductors with no atom heavier than tellurium, r²SCAN's split-off energies were typically 5% under the measured ones (in Carrier and Wei, arXiv:cond-mat/0403409), while its gaps are usually too narrow, and its spin splittings have had only one test against measurement (Sakano et al., arXiv:1205.3005)."}, "notes": ["The bands, and so the gap, were made self-consistent with spin–orbit coupling, with no atom moved.", "Coordinates of k are in the reciprocal axes of the conventional cell.", "The remaining notes are on the crystal's structure and ground state.", "In a crystal of molecules, the gap in r²SCAN+rVV10 was typically 35 to 45% narrower than by G₀W₀ in our tests."], "values": {"r²SCAN_gap_without_the_coupling_eV": 2.22, "r²SCAN_gap_with_the_coupling_eV": 2.22, "valence_top_at": "Γ", "conduction_bottom_at": "zone-boundary point k = (0, 0, 0.5)", "valence_spin_splitting_meV": 0, "valence_spin_splitting_coefficient_α_eV_Å": "under 0.05", "conduction_spin_splitting_meV": 0, "conduction_spin_splitting_coefficient_α_eV_Å": "under 0.05"}, "structure": {"cell": {"a": 3.897, "b": 10.627, "c": 14.573, "beta": 91}, "sites": [["C", "2a", 0.0139, 0, 0.4287], ["C", "2a", 0.0858, 0.9129, 0.3594], ["C", "2a", 0.1185, 0.9756, 0.5181], ["C", "2a", 0.1639, 0.0416, 0.0036], ["C", "2a", 0.196, 0.5398, 0.7535], ["C", "2a", 0.2204, 0.0274, 0.9088], ["C", "2a", 0.264, 0.9366, 0.0515], ["C", "2a", 0.2735, 0.8041, 0.3807], ["C", "2a", 0.304, 0.8666, 0.5412], ["C", "2a", 0.3379, 0.8975, 0.7115], ["C", "2a", 0.3626, 0.9128, 0.8848], ["C", "2a", 0.3816, 0.7826, 0.4699], ["C", "2a", 0.4211, 0.8377, 0.6332], ["C", "2a", 0.4651, 0.8504, 0.7999], ["H", "2a", 0.0337, 0.6224, 0.7426], ["H", "2a", 0.0553, 0.0432, 0.571], ["H", "2a", 0.0573, 0.1251, 0.0344], ["H", "2a", 0.1277, 0.5852, 0.5868], ["H", "2a", 0.1634, 0.9766, 0.7112], ["H", "2a", 0.2446, 0.9197, 0.1243], ["H", "2a", 0.2588, 0.5312, 0.8262], ["H", "2a", 0.336, 0.7392, 0.326], ["H", "2a", 0.4321, 0.5479, 0.715], ["H", "2a", 0.4074, 0.2572, 0.3598], ["H", "2a", 0.4677, 0.1992, 0.5141], ["O", "2a", 0.0148, 0.4267, 0.729], ["O", "2a", 0.3539, 0.2549, 0.1936], ["S", "2a", 0.4286, 0.8237, 0.9827], ["Br", "2a", 0.1247, 0.1634, 0.8289]], "relaxed_in": "r²SCAN+rVV10", "starting_structure": "a measured one from the Crystallography Open Database"}, "ground_state": {"method": "r²SCAN+rVV10", "program": "dft", "energy_above_hull_meV_per_atom": 246, "magnetic_order": "none"}, "notes_on_the_results": {"notes": ["Without the coupling, neither edge is a threefold level that lies clear of the other bands, so no split-off energy is given.", "Spins at the valence edge: the band's two branches lie within 1 meV of each other. Near Γ they have no splitting that is linear in k, or one with a coefficient under 0.05 eV Å. The fit gives about 0.010, which is too small to be resolved here.", "Spins at the conduction edge: the band's two branches lie within 1 meV of each other. Near the zone-boundary point k = (0, 0, 0.5) they have no splitting that is linear in k, or one with a coefficient under 0.05 eV Å. The fit gives about 0.007, which is too small to be resolved here."]}, "run_times": {"this_property": ["r²SCAN single point, 2 runs (58 atoms): 11 s (20 k-points) and 40 s (64 k-points) on 16 vCPUs (Intel Xeon).", "r²SCAN single point with band energies, 2 runs (58 atoms, 20 k-points): 44 s (bands at 26 k-points) and 46 s (bands at 63 k-points) on 16 vCPUs (Intel Xeon).", "r²SCAN+SOC single point with band energies (58 atoms, 20 k-points, with a search for the band edges over many further k-points): 3.0 min on 16 vCPUs (Intel Xeon).", "Together these used 86 vCPU-minutes."]}}